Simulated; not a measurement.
{"formula": "Pd8PtAs2", "space_group": "C2/m", "property": "orbital make-up of the electronic states", "method": {"name": "r²SCAN, with Löwdin's projections of the states", "program": "our DFT code", "known_error": "In our tests on 61 crystals, our DFT code and VASP agreed within 0.05 eV on a centre and 1 point on a share nine times in ten, but another choice of orbitals often changes a share by 10 to 60% of itself, and typically moves a centre by 0.1 eV, or by 0.3 for an early metal's d and 0.7 for a metal's p."}, "notes": ["Our DFT code projects the states on free atoms' orbitals, made orthogonal by Löwdin's method, and our own script averages over energy, so counts and shares are approximate.", "A shell's centre is the mean energy of the middle 80% of its filled states, over all its element's atoms, and its marks are the means around their 10% and 90% points. Its count includes its share of the bonds, so a formally empty shell has one too.", "Energies are from the Fermi level, and states are counted down to −12 eV, or −17 for As 4s and As 4p. A shell may have gaps between its marks, so its centre is a mean and needn't be a level. Weight in a distant band can pull a mark far out, and the centre too.", "Densities of states are of both spins, and are converged to about 5%, except beside narrow peaks and in dips. Those at the Fermi level are averaged over about 0.1 eV, so beside a steep edge they take in its tail.", "The rest of the states lies in shells that aren't named, such as most elements' outer s, or in no orbital, as between the atoms. Most metals' empty p shells aren't projected on, so their neighbours' counts and shares take in part of that weight.", "These states are calculated without spin–orbit coupling, which would split Pt 5d."], "structure": {"cell": {"a": 14.139, "b": 4.058, "c": 6.418, "beta": 114}, "sites": [["Pd", "4i", 0.0983, 0, 0.4716], ["Pd", "4i", 0.178, 0, 0.9455], ["Pd", "4i", 0.336, 0, 0.7522], ["Pd", "4i", 0.4615, 0, 0.2516], ["Pt", "2a", 0, 0, 0], ["As", "4i", 0.3067, 0, 0.3315]], "relaxed_in": "r²SCAN", "starting_structure": "a calculated one from the Alexandria database"}, "values": {"filled_shells": {"Pd 4d": {"electrons_per_atom": 9.2, "centre_eV": -2.87, "lower_mark_eV": -5.1, "upper_mark_eV": -1.0}, "Pt 5d": {"electrons_per_atom": 9.1, "centre_eV": -2.51, "lower_mark_eV": -4.7, "upper_mark_eV": -0.4}, "As 4s": {"electrons_per_atom": 1.6, "centre_eV": -12.03, "lower_mark_eV": -13.0, "upper_mark_eV": -3.8}, "As 4p": {"electrons_per_atom": 3.3, "centre_eV": -5.12, "lower_mark_eV": -6.6, "upper_mark_eV": -1.5}}, "states_at_the_fermi_level_per_eV_per_atom": 0.59, "mean_states_per_eV_per_atom_in_ranges_from_the_fermi_level": {"−1.5 to 0 eV": 1.19, "−0.3 to 0 eV": 0.74, "0 to 0.3 eV": 0.51, "0 to 1.5 eV": 0.41}, "shares_at_the_fermi_level_percent": {"Pd 4d": 55, "Pt 5d": 19, "As 4p": 12, "As 4s": 4, "the rest": 10}, "states_at_the_fermi_level_per_eV_per_atom_of_its_element": {"Pd 4d": 0.45, "Pt 5d": 1.22, "As 4s": 0.13, "As 4p": 0.4}}, "ground_state": {"method": "r²SCAN", "program": "our DFT code", "energy_above_hull_meV_per_atom": 52, "magnetic_order": "none"}, "notes_on_the_results": {"notes": ["Within 1.5 eV of the Fermi level the density of states, per eV and atom and averaged over about 0.1 eV, is highest (1.60) at −1.00 eV. Within 1.5 eV of the Fermi level it is lowest (0.29) at +1.35 eV."]}, "run_times": {"this_property": ["Our DFT code, r²SCAN single point with density of states (11 atoms, 486 k-points, 3,179-point k-mesh for the density of states): 2.3 min on 16 vCPUs (Intel Xeon)."]}}